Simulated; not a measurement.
{"formula": "K2Hg(CN)4", "space_group": "Fd-3m", "property": "relaxed structure and ground state", "method": {"name": "rev-vdW-DF2", "program": "VASP 6.6.1", "in_general": "The crystal is relaxed with density functional theory in VASP, a plane-wave PAW code, using rev-vdW-DF2, a nonlocal van der Waals functional, with spin. DFT starts from a learned potential's guess (PET-MAD or PET-OMat) where that lies near the starting structure, and from the starting structure too where the guess goes far. A few collinear magnetic orders are tried wherever a moment survives, and the relaxation keeps the starting symmetry unless such an order lowers it. All this is at 0 K, for perfectly ordered crystals, without zero-point energy, spin–orbit coupling or a Hubbard U. VASP gives the energies, forces and stresses, and our own optimiser moves the atoms and the cell, with the stress corrected for the finite cutoff."}, "structure": {"origin_choice": 2, "cell": {"a": 12.805}, "sites": [["K", "16c", 0, 0, 0], ["Hg", "8b", 0.375, 0.375, 0.375], ["C", "32e", 0.2762, 0.2762, 0.2762], ["N", "32e", 0.2235, 0.2235, 0.2235]], "relaxed_in": "rev-vdW-DF2", "starting_structure": "a calculated one from the Materials Project", "before_relaxation": {"space_group": "Fd-3m", "origin_choice": 2, "cell": {"a": 13.026}, "sites": [["K", "16c", 0, 0, 0], ["Hg", "8b", 0.375, 0.375, 0.375], ["C", "32e", 0.2771, 0.2771, 0.2771], ["N", "32e", 0.2251, 0.2251, 0.2251]]}}, "values": {"volume_Å3_per_atom": 23.86, "density_g_per_cm3": 2.42, "formation_energy_eV_per_atom": 0.024, "band_gap_eV": 5.78, "least_direct_gap_eV": 5.86, "magnetic_order": "none"}, "notes_on_the_results": {"notes": ["Relaxed K₂Hg(CN)₄: space group Fd-3m, 22 atoms in the primitive cell, 23.86 Å³ per atom, 2.42 g/cm³", "Neighbours: K has 6 N at 2.90 Å [KN₆ octahedron, angles 76 to 104°]. Hg has 4 C at 2.19 Å [HgC₄ tetrahedron]. C has 1 N at 1.17 Å and 1 Hg at 2.19 Å (N–C–Hg 180°). N has 1 C at 1.17 Å and 3 K at 2.90 Å.", "Formation energy: 0.024 eV per atom, from bcc K (space group Im-3m), β-Hg (space group I4/mmm; rev-vdW-DF2 puts this form 18 meV per atom lower than α-Hg), graphite (space group P6_3/mmc) and N₂ molecules.", "Magnetism: no moments survive from a start with parallel spins.", "Band gap (rev-vdW-DF2): 5.78 eV, indirect, from X to Γ. The least direct gap is 5.86 eV, at X."]}, "run_times": {"this_calculation": ["The learned potential PET-MAD, first guess at the structure, which DFT may not use (22 atoms): 12 s on 4 vCPUs (Intel Xeon).", "VASP, rev-vdW-DF2 single point, 2 runs (22 atoms): 56 s (2×2×2 k-mesh, spin-polarised, light settings) and 1.8 min (4×4×4 k-mesh) on 32 vCPUs.", "The learned potential PET-OMat, finite-difference Hessian to precondition DFT's relaxation (22 atoms): 9 s on 4 vCPUs (Intel Xeon).", "VASP, rev-vdW-DF2 relaxation (22 atoms, 2×2×2 k-mesh, 4 steps): 3.2 min on 32 vCPUs (AMD EPYC).", "VASP, rev-vdW-DF2 single point with band energies (22 atoms, 16 k-points, bands at 51 k-points): 4.9 min on 32 vCPUs (AMD EPYC).", "Together these used 5.7 vCPU-hours."]}}